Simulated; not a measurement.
{"formula": "Cs2K3H5", "space_group": "C2/m", "property": "refractive index and optical absorption", "method": {"name": "r²SCAN+rVV10 by independent particles, moved to HSE06's gap, without excitons, local fields, phonons or spin–orbit coupling", "program": "dft", "known_error": "In our tests on 54 crystals with direct gaps over 1.2 eV, it missed the refractive index measured below the gap by 3% on average, while Abbe numbers were about a quarter too high, and absorption near the edge was often only half the measured."}, "notes": ["The onsets share the error of HSE06's gap. In our tests on 150 semiconductors to which it gave 1 to 4 eV, HSE06 missed the measured gap by 0.3 eV on average, and was up to about 1 eV too narrow in ionic ones.", "Coordinates of k are in the reciprocal axes of the conventional cell.", "The remaining notes are on the crystal's structure and ground state.", "The gap in r²SCAN+rVV10 is typically 20 to 30% too narrow, by our tests."], "values": {"refractive_index_at_long_wavelengths": 1.64, "electronic_permittivity": 2.7, "refractive_index_at_589_nm": 1.69, "refractive_index_at_589_nm_by_polarisation": {"nearly perpendicular to the ab plane": 1.69, "at 3° from a": 1.69, "along b": 1.7}, "birefringence_at_long_wavelengths": 0.012, "birefringence_at_589_nm": 0.014, "abbe_number": 17, "onset_of_direct_absorption_at_1_per_μm_eV": 3.95, "onset_above_band_gap_eV": 0.05, "onset_of_direct_absorption_at_10_per_μm_eV": 4.44, "direct_absorption_at_589_nm_per_μm": 0, "efficiency_of_an_ideal_solar_cell_0.5_μm_thick_by_direct_absorption_percent": 0.1}, "structure": {"cell": {"a": 14.603, "b": 4.168, "c": 10.48, "beta": 125.54}, "sites": [["Cs", "4i", 0.1752, 0, 0.769], ["K", "2a", 0, 0, 0], ["K", "4i", 0.3872, 0, 0.6228], ["H", "2d", 0, 0.5, 0.5], ["H", "4i", 0.1947, 0, 0.3139], ["H", "4i", 0.4131, 0, 0.0881]], "relaxed_in": "r²SCAN+rVV10", "starting_structure": "a calculated one from the Alexandria database"}, "ground_state": {"method": "r²SCAN+rVV10", "program": "dft", "energy_above_hull_meV_per_atom": 19, "magnetic_order": "none"}, "notes_on_the_results": {"notes": ["Every transition is moved up by 0.67 eV, which makes the least direct gap 3.91 eV, as in HSE06. That is also its band gap, to within 0.02 eV.", "The transition across r²SCAN+rVV10's least direct gap, at the zone-boundary point k = (1, 0, −0.5), is allowed: its Kane energy 2|p|²/m is 1.31 eV, as a mean over polarisations.", "Some polarisation reaches 1 per μm at 3.91 eV, and at 4.39 eV all of them do, a spread of 0.48 eV. The first polarisation lies at 12° from c and the last along b, 90° apart.", "Up to 11 eV, the mean ε₂, smoothed by 0.1 eV, has peaks of 2.9 at 4.9 eV, 2.8 at 6.5 eV and 1.1 at 9.6 eV."]}, "run_times": {"this_property": ["HSE06 single point with band energies (10 atoms, 24 k-points, bands at 1 k-point): 8 s on 16 vCPUs (Intel Xeon).", "r²SCAN+rVV10 single point with independent-particle optics (10 atoms, 81 k-points, 73 bands, k·p interpolation between the k-points): 42 s on 4 vCPUs (Intel Xeon).", "r²SCAN+rVV10 single point with independent-particle optics (10 atoms, 81 k-points, 1 k-point for the optics, 21 empty bands): 20 s on 4 vCPUs (Intel Xeon).", "Together these used 6.3 vCPU-minutes."]}}